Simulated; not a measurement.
{"formula": "Co3Ni", "space_group": "P4/mmm", "property": "Bader charges", "method": {"name": "r²SCAN, with Bader's analysis of the density", "program": "our DFT code", "known_error": "In our tests on over 100 crystals, our DFT code's and VASP's mean charges of an element differed by 0.01 e in the median, and by about 0.3 e at most, in perchlorates, where our DFT code's match a calculation with all the electrons."}, "notes": ["Sites are numbered by element in the order of the structure's list, and are given only where an element's atoms differ by 0.05 e or more.", "A Bader charge is not an oxidation state: in a salt it's usually smaller, and in an alloy it also counts how the atoms share the space.", "Our own script averages the atoms' charges, and gives any maximum of the density on a bond between two like atoms of a non-metal or metalloid to those atoms.", "Electrons between the atoms, as in an electride, count as an atom's unless the density has a maximum there.", "The remaining notes are on the crystal's structure and ground state.", "r²SCAN puts the magnetic metals Cr, Fe and Co too low in energy beside many of their compounds, so one that has been made can seem unstable, most of all where that element is among its competing phases.", "r²SCAN can give a metal moments that are too large, or that the real one lacks, and can choose the wrong order."], "caution": "The crystal's structure or ground state is in some doubt; see the notes after the results.", "structure": {"cell": {"a": 2.469, "c": 7.039}, "sites": [["Co", "1a", 0, 0, 0], ["Co", "2h", 0.5, 0.5, 0.2487], ["Ni", "1b", 0, 0, 0.5]], "relaxed_in": "r²SCAN", "starting_structure": "a calculated one from the Alexandria database"}, "values": {"mean_charges_e": {"Co": 0.05, "Ni": -0.15}, "charges_of_unlike_sites_e": {"Co1": -0.01, "Co2": 0.08}, "mean_basin_volumes_Å3": {"Co": 10.7, "Ni": 11.0}}, "ground_state": {"method": "r²SCAN", "program": "our DFT code", "energy_above_hull_meV_per_atom": 27, "magnetic_order": "ferromagnetic"}, "notes_on_the_results": {"notes": ["The remaining notes are on the crystal's structure and ground state.", "The crystal lies 27 meV per atom above another structure of this formula, one from the Materials Project in space group P6_3/mmc."]}, "run_times": {"this_property": ["Our DFT code, r²SCAN single point with Bader charges (4 atoms, 4,800 k-points, spin-polarised): 2.3 min on 4 vCPUs (Intel Xeon)."]}}